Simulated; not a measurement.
{"title": "Co-reactant's ligand exchange, on α-cristobalite SiO₂(101) with 4.9 single silanols per nm²: first SiH(NMe₂)₃ binds at O–H and loses NMe₂ as HNMe₂; and in this step H₂O replaces the grafted group's H with OH, releasing H₂", "sort": "co-reactant's ligand exchange", "process": "Steps of this sort occur in a co-reactant's half-cycle of atomic layer deposition. These molecules and this surface are one of many combinations that were calculated for comparison, and need not be a working process.", "equation": "O–SiH(NMe₂)₂* + H₂O → O–Si(NMe₂)₂(OH)* + H₂", "notation": "A star marks what is bound to the surface. The atoms before a grafted atom count the surface's hydrogens that its ligands have taken, and it may be bonded to more. NMe₂ is dimethylamido.", "surface": "α-cristobalite SiO₂(101) with 4.9 single silanols per nm², carrying the product of O–H* + SiH(NMe₂)₃ → O–SiH(NMe₂)₂* + HNMe₂. Its Si atom is bonded to one O of the face's own", "molecules": ["SiH(NMe₂)₃, tris(dimethylamino)silane (3DMAS)", "H₂O, water", "H₂, hydrogen"], "series": [{"series": "on α-cristobalite SiO₂(101) with 4.9 single silanols per nm²: first Si(NMe₂)₃L binds at O–H and loses NMe₂ as HNMe₂; and in this step H₂O replaces the grafted group's L with OH, releasing HL", "what_changes": "the ligand L", "here": "H"}, {"series": "on α-cristobalite SiO₂(101) with 4.9 single silanols per nm²: first a precursor of Si binds at O–H and loses NMe₂ as HNMe₂; and in this step H₂O replaces the grafted group's H with OH, releasing H₂", "what_changes": "the rest of the precursor", "here": "SiH(NMe₂)₃"}, {"series": "on α-cristobalite SiO₂(101) with 4.9 single silanols per nm²: first SiH(NMe₂)₃ binds at O–H and loses NMe₂ as HNMe₂; and in this step H₂O replaces the grafted group's L with OH, releasing HL", "what_changes": "which ligand L reacts", "here": "H"}, {"series": "on α-cristobalite SiO₂(101) with 4.9 single silanols per nm²: first SiH(NMe₂)₃ binds at O–H and loses NMe₂ as HNMe₂; and in this step HY replaces the grafted group's H with Y, releasing H₂", "what_changes": "the molecule HY", "here": "H₂O"}], "method": {"slab": "The slab was cut from the bulk crystal, with two sheets of tetrahedra. Its lowest layers are held at the bulk's places, and their cut bonds are capped with H. Its top was annealed with the learned potential PET-MAD-S 1.6, and r²SCAN+rVV10 then chose among several forms. The cell has r²SCAN+rVV10's own lattice constants. For this record DFT relaxed all but the 40 held atoms of the slab's 131 (Si₃₃C₄H₂₈N₂O₆₄), in a periodic cell of 12.86 by 12.86 Å at 99° (1.63 nm²) that is 27.5 Å high. Any DFT that went into making the slab beforehand, as for its lattice constants, was done in our DFT code, another plane-wave PAW code.", "dft": "Plane-wave PAW DFT in VASP 6.6.1, with a cutoff of 500 eV, the Γ point alone, Gaussian smearing of 0.01 eV and a dipole correction. Each gas is one molecule in a box, at the same cutoff. The PAW datasets are VASP's C_GW_new, H_GW, N_GW_new, O_GW_new and Si, whose projectors are applied in real space on slabs. Structures were converged on r²SCAN+rVV10's own forces, to 0.03 eV/Å unless a doubt says otherwise, by our optimiser, in which a learned potential only chooses the next point. Each energy is then a single point from a fresh start, with its total moment held at a whole number. Where a closed shell on a slab had orbitals that polarise easily, or a narrow gap, a start with opposed moments was tried too, and a triplet if that won, if the gap was narrow or, in r²SCAN+rVV10, if one atom had filled and empty levels close together. A molecule with a small gap was tried at other total moments. Other methods began from r²SCAN+rVV10's moments, and on a slab kept an open shell's total. The lowest state is given, and that search can miss a lower one. The values in HSE06-D3(BJ), rev-vdW-DF2 and RPBE are such single points on r²SCAN+rVV10's structures, and not those methods' own minima or saddles. RPBE has no dispersion term, so can put a state that dispersion binds, as it does a large adsorbed molecule, far too high. Short launches in RPBE start each run, seed its spins, and print the charges of r²SCAN+rVV10's orbitals, which they then hold still. Their energies and forces, of which VASP can warn, aren't used.", "search": "Paths were searched with the potential PET-MAD (PET-MAD-S 1.6, learned from r²SCAN without spin), with D3(BJ) added. From 2 choices of reacting atoms it relaxed 208 poses with the bonds half made, tried to climb from 32 of them to saddles, and drove the bonds from 20 other starts, and found 52 paths, repeats included. The choices were of these sorts: at the grafted Si, with the molecule's hydrogen going straight to the H; at the grafted Si, with the molecule's proton passed on by an OH bonded to one Si. A second learned potential made 172 further searches for saddles and relaxed 200 poses of the adsorbed gas. The path that is given began as the second potential's proposal. 9 of the lowest paths were then tried in DFT. The record gives one that runs downhill from the gas if there is one, and otherwise the lowest, preferring those without side reactions. Each saddle has a negative curvature in DFT, and was followed down on both sides. A lower path, or another reaction altogether, may exist. Any barrier between the gas and the path's start wasn't searched for in DFT.", "clusters": "A value “on a cluster” is the slab's in HSE06-D3(BJ), plus the named method's less HSE06-D3(BJ)'s on H12N2O3Si2, which is cut from each structure around the reacting atoms, with H on its 8 cut bonds. A gas is its own cluster. Those runs are PySCF's, all-electron and scalar-relativistic (X2C), with density fitting and no counterpoise correction. The functionals are in x2c-TZVPPall with added diffuse functions, and the VV10 and rVV10 terms are evaluated on densities that were converged without them. CCSD(T) is on restricted Hartree–Fock orbitals in x2c-TZVPPall, with a frozen core, and without the empty natural orbitals that MP2 and HSE06 hardly fill. MP2 adds those orbitals and the step to x2c-QZVPPall with diffuse functions, without extrapolating. Whatever the cluster leaves out, such as most of a molecule's binding by dispersion, stays the hybrid's. As a test of the cut, the change from r²SCAN+rVV10 to HSE06-D3(BJ) in the barrier differs by 0.08 eV between cluster and slab, or 5% of that value. In six other cases, ωB97M-V's values on a cluster lay a mean 0.07 eV (6%) from its values on the whole slab in our DFT code, mostly binding more, and 0.19 eV (25%) for one adsorption.", "zero_point_terms": "They are harmonic, from the vibrations of 11 atoms at and around the reacting bonds, with all the others held. Each is for r²SCAN+rVV10's own states, and needn't suit a method whose value is between others. DFT's are from central differences of 0.03 Å, which soften the turning of an X–H, so that a free H₂'s or HF's reads up to about 200i cm⁻¹. "}, "known_errors": ["This sort of step missed our check against measurements. Against 4 measured apparent activation energies, of silanes with silica's OH and of water with Al–CH₃, with zero-point terms added, r²SCAN+rVV10 was off by 0.27 eV on average (31% of their mean size), and too low in 2. On the same structures the error was 0.26 eV (30%) in HSE06-D3(BJ), 0.28 eV (33%) in rev-vdW-DF2, 0.48 eV (56%) in RPBE. Of 5 differences over 0.3 eV between those cases, r²SCAN+rVV10 had the right sign in 3, and was off by 0.45 eV (55%) on average. One reference was measured in supercritical CO₂, and one is our slope through two measured rates. No barrier of a metal precursor, or on a nitride, was checked. As a rough test of energies, one molecule's ligand exchanges in r²SCAN+rVV10 released this share of a whole cycle's measured heat, which includes the film's condensation: 72% for Al₂O₃. These checks, and any counts of repeated searches, are from calculations in our DFT code, another code. On our DFT code's structures for 81 cases, VASP's barriers and energies differed from that code's by a mean 0.016 eV in r²SCAN+rVV10 (1.4% of their mean size), by 0.009 eV or less in HSE06-D3(BJ) and RPBE (under 1%), and by 0.031 eV in rev-vdW-DF2 (3%). In the 38 quickest of 64 cases that were repeated whole, r²SCAN+rVV10's values differed by a median 0.013 eV (1%). But three of those searches ended with another path or site, and had values up to fourfold, or 1.5 eV, apart.", "In 97 random steps of this kind, searched with one potential, a second search with twice the tries found a path more than 0.1 eV lower, or one with no barrier, in 16, where barriers averaged 0.9 eV. Three slower ones hadn't ended, and neither search can find a mechanism that wasn't among its routes.", "In our DFT code, a finer k-mesh moved barriers and reaction energies by under 0.01 eV on average (under 1%), and by 0.17 eV at most.", "Energies are electronic ones, extrapolated to no smearing, with no zero-point, thermal or entropy terms and no spin–orbit coupling. They hold for this slab and coverage, and the slab's size wasn't varied for this case."], "doubts": ["Some of these results are doubtful; see the notes after them."], "reacting_bonds": {"site_and_mechanism": "at the grafted Si, with the molecule's proton passed on by an OH bonded to one Si", "bonds_to_form": ["Si112–O132", "H133–O97", "H108–H113"], "bonds_to_break": ["O132–H133", "O97–H108", "Si112–H113"]}, "outcome": "One saddle was found on the path.", "values": [{"quantity": "barrier", "definition": "The energy of the saddle less that of the adsorbed complex. The path itself starts 0.60 eV above the latter, and no barrier between those two was calculated.", "eV": {"r²SCAN+rVV10": 1.73, "CCSD(T) on a cluster": 2.08, "HSE06-D3(BJ)": 1.83, "rev-vdW-DF2": 1.72, "RPBE": 1.66, "ωB97M-V on a cluster": 1.99}, "agreement": "The slab's 3 methods with dispersion span 0.11 eV, or 6% of r²SCAN+rVV10's value.", "zero_point_term_to_add_eV": {"r²SCAN+rVV10": -0.13}}, {"quantity": "saddle's energy from the gas", "definition": "The energy of the saddle less that of the reactants apart. It's negative where the saddle lies below the gas's level.", "eV": {"r²SCAN+rVV10": 0.9, "CCSD(T) on a cluster": 1.34, "HSE06-D3(BJ)": 1.09, "rev-vdW-DF2": 0.99, "RPBE": 1.49, "ωB97M-V on a cluster": 1.26}, "agreement": "The slab's 3 methods with dispersion agree on the sign, and span 0.19 eV, or 21% of r²SCAN+rVV10's value. RPBE, without dispersion, has the same sign as r²SCAN+rVV10.", "zero_point_term_to_add_eV": {"r²SCAN+rVV10": -0.01}}, {"quantity": "reverse barrier", "definition": "The energy of the saddle less that of the path's end.", "eV": {"r²SCAN+rVV10": 1.65, "CCSD(T) on a cluster": 1.98, "HSE06-D3(BJ)": 1.67, "rev-vdW-DF2": 1.52, "RPBE": 1.6, "ωB97M-V on a cluster": 1.94}, "agreement": "The slab's 3 methods with dispersion span 0.15 eV, or 9% of r²SCAN+rVV10's value.", "zero_point_term_to_add_eV": {"r²SCAN+rVV10": 0.0}}, {"quantity": "adsorption energy", "definition": "The energy of the adsorbed complex less that of the reactants apart. It's negative where the gas binds, before it reacts. Only places near the reacting sites were searched.", "eV": {"r²SCAN+rVV10": -0.83, "CCSD(T) on a cluster": -0.74, "HSE06-D3(BJ)": -0.75, "rev-vdW-DF2": -0.73, "RPBE": -0.17, "ωB97M-V on a cluster": -0.73}, "agreement": "The slab's 3 methods with dispersion agree on the sign, and span 0.10 eV, or 12% of r²SCAN+rVV10's value. RPBE, without dispersion, has the same sign as r²SCAN+rVV10.", "zero_point_term_to_add_eV": {"r²SCAN+rVV10": 0.12}}, {"quantity": "reaction energy", "definition": "The energy of the products apart less that of the reactants apart. It's negative where the step releases energy. The surface after was relaxed from this path's end, and may not be in its lowest form.", "eV": {"r²SCAN+rVV10": -1.12, "CCSD(T) on a cluster": -1.04, "HSE06-D3(BJ)": -0.99, "rev-vdW-DF2": -1.0, "RPBE": -0.92, "ωB97M-V on a cluster": -1.06}, "agreement": "The slab's 3 methods with dispersion agree on the sign, and span 0.13 eV, or 12% of r²SCAN+rVV10's value. RPBE, without dispersion, has the same sign as r²SCAN+rVV10.", "zero_point_term_to_add_eV": {"r²SCAN+rVV10": -0.14}}, {"quantity": "reaction energy to the lowest product found", "definition": "The same equation's energy, to the lowest product of a separate search over sites and conformers, which a learned potential proposed and DFT relaxed. No path to that product was calculated. This case's series take this value. Its route or site, before it relaxed: at the grafted Si, with the molecule's proton passed on by an OH bonded to one Si. In it O97 is bonded to H133 and Si73; Si112 is bonded to O104, O132, N115 and N124; O132 is bonded to H134 and Si112; H133 is bonded to O97.", "eV": {"r²SCAN+rVV10": -1.3, "HSE06-D3(BJ)": -1.13, "rev-vdW-DF2": -1.16, "RPBE": -0.93}, "agreement": "The slab's 3 methods with dispersion agree on the sign, and span 0.17 eV, or 13% of r²SCAN+rVV10's value. RPBE, without dispersion, has the same sign as r²SCAN+rVV10."}, {"quantity": "reaction energy before anything leaves", "definition": "The energy of the path's end less that of the reactants apart.", "eV": {"r²SCAN+rVV10": -0.75, "CCSD(T) on a cluster": -0.64, "HSE06-D3(BJ)": -0.58, "rev-vdW-DF2": -0.53, "RPBE": -0.12, "ωB97M-V on a cluster": -0.68}, "agreement": "The slab's 3 methods with dispersion agree on the sign, and span 0.22 eV, or 29% of r²SCAN+rVV10's value. RPBE, without dispersion, has the same sign as r²SCAN+rVV10.", "zero_point_term_to_add_eV": {"r²SCAN+rVV10": -0.01}}, {"quantity": "desorption energy of what leaves", "definition": "The energy of the products apart less that of the path's end. It includes the surface's relaxation afterwards, and no barrier to it was searched for.", "eV": {"r²SCAN+rVV10": -0.37, "CCSD(T) on a cluster": -0.4, "HSE06-D3(BJ)": -0.41, "rev-vdW-DF2": -0.47, "RPBE": -0.81, "ωB97M-V on a cluster": -0.38}, "agreement": "The slab's 3 methods with dispersion agree on the sign, and span 0.10 eV, or 27% of r²SCAN+rVV10's value. RPBE, without dispersion, has the same sign as r²SCAN+rVV10.", "zero_point_term_to_add_eV": {"r²SCAN+rVV10": -0.13}}], "rate_constants": {"about": "log₁₀ of rates in s⁻¹ over one saddle at one site, by harmonic transition-state theory. Each takes its method's energies, and r²SCAN+rVV10's quantum vibrations of the atoms that the zero-point terms cover, with those under 50 cm⁻¹ raised to that. The spread is that of the methods with dispersion. It isn't the whole error, since tunnelling, other paths, anharmonic motion and the other atoms' entropy are left out. None is given where a barrier is too low for the theory, or from a molecule that the method binds by under 3kT. They haven't been checked against measurements, and aren't rates of growth or etching.", "tables": [{"of": "From the gas over the saddle. It's for a free site and an ideal gas at 1 Torr, and holds while adsorbed molecules mostly desorb again. None is given where they would mostly fill the site.", "rates": [{"celsius": 100, "log10_per_second": {"r²SCAN+rVV10": -10.0, "CCSD(T) on a cluster": -15.9, "HSE06-D3(BJ)": -12.5, "rev-vdW-DF2": -11.1, "RPBE": -17.8, "ωB97M-V on a cluster": -14.8}, "spread_in_decades": 5.9}, {"celsius": 200, "log10_per_second": {"r²SCAN+rVV10": -7.6, "CCSD(T) on a cluster": -12.3, "HSE06-D3(BJ)": -9.6, "rev-vdW-DF2": -8.5, "RPBE": -13.8, "ωB97M-V on a cluster": -11.4}, "spread_in_decades": 4.7}, {"celsius": 300, "log10_per_second": {"r²SCAN+rVV10": -6.1, "CCSD(T) on a cluster": -9.9, "HSE06-D3(BJ)": -7.7, "rev-vdW-DF2": -6.8, "RPBE": -11.2, "ωB97M-V on a cluster": -9.2}, "spread_in_decades": 3.8}, {"celsius": 400, "log10_per_second": {"r²SCAN+rVV10": -5.0, "CCSD(T) on a cluster": -8.2, "HSE06-D3(BJ)": -6.3, "rev-vdW-DF2": -5.6, "RPBE": -9.3, "ωB97M-V on a cluster": -7.6}, "spread_in_decades": 3.2}]}, {"of": "From the adsorbed complex over the saddle. The molecule can desorb instead, so this doesn't rank gases by how readily they react.", "rates": [{"celsius": 100, "log10_per_second": {"r²SCAN+rVV10": -9.2, "CCSD(T) on a cluster": -13.9, "HSE06-D3(BJ)": -10.6, "rev-vdW-DF2": -9.1, "RPBE": null, "ωB97M-V on a cluster": -12.7}, "spread_in_decades": 4.8}, {"celsius": 200, "log10_per_second": {"r²SCAN+rVV10": -4.7, "CCSD(T) on a cluster": -8.4, "HSE06-D3(BJ)": -5.8, "rev-vdW-DF2": -4.6, "RPBE": null, "ωB97M-V on a cluster": -7.5}, "spread_in_decades": 3.8}, {"celsius": 300, "log10_per_second": {"r²SCAN+rVV10": -1.8, "CCSD(T) on a cluster": -4.8, "HSE06-D3(BJ)": -2.6, "rev-vdW-DF2": -1.7, "RPBE": null, "ωB97M-V on a cluster": -4.0}, "spread_in_decades": 3.1}, {"celsius": 400, "log10_per_second": {"r²SCAN+rVV10": 0.3, "CCSD(T) on a cluster": -2.3, "HSE06-D3(BJ)": -0.5, "rev-vdW-DF2": 0.4, "RPBE": null, "ωB97M-V on a cluster": -1.7}, "spread_in_decades": 2.7}]}]}, "notes": ["HSE06-D3(BJ)'s exact exchange is on VASP's coarser grid (PRECFOCK = Fast). "], "states": {"about": "All of these are r²SCAN+rVV10's, unless a key names another method. An atom's number is its place in the cell, and a bonded neighbour is any atom within about 1.3 times the sum of the covalent radii, which at a saddle can be a mere contact. Energies count from the surface before the step, with any arriving gas far away. An imaginary wavenumber is from DFT's curvature along a direction that the optimiser's model gave, so its size is roughly a lower limit. Stiff vibrations are the harmonic ones above 1300 cm⁻¹, of the atoms around the reacting bonds alone. A slab's gap and edges are those of the whole thin slab at its k-points, surface states and underside included, so they aren't the material's own. Where a molecule has no bound empty level, its LUMO is a state of its box. The dipole is the whole cell's, and is positive where its positive end is on top. Bader's charges are from VASP's smooth valence density, in basins that critic2 found, and in tests lay up to 0.23 e from those of our DFT code (about 6% of Si's, and 10% of H's). ", "in_order": [{"state": "the surface before the step", "is": "a minimum", "lengths_Å": {"H108–H113": 3.73, "O97–H108": 0.97, "Si112–H113": 1.48}, "stiff_vibrations_per_cm": [2229, 3728], "bonded_neighbours_Å": {"O97": "H108 0.97, Si73 1.62", "H108": "O97 0.97", "Si112": "H113 1.48, O104 1.63, N124 1.69, N115 1.76", "H113": "Si112 1.48"}, "bader_charges_e": {"O97": -1.49, "H108": 0.69, "Si112": 3.01, "H113": -0.65}, "gap_eV": {"r²SCAN+rVV10": 4.43, "HSE06-D3(BJ)": 5.27}, "band_edges_from_the_vacuum_eV": {"r²SCAN+rVV10": {"highest_filled": -5.45, "lowest_empty": -1.02}, "HSE06-D3(BJ)": {"highest_filled": -6.13, "lowest_empty": -0.86}}, "dipole_e_Å": 0.43}, {"state": "the arriving gas", "is": "a molecule of H₂O", "lengths_Å": {"O132–H133": 0.96}, "stiff_vibrations_per_cm": [1629, 3778, 3882], "bonded_neighbours_Å": {"O132": "H133 0.96, H134 0.96", "H133": "O132 0.96"}, "bader_charges_e": {"O132": -1.25, "H133": 0.62}, "homo_lumo_gap_eV": {"r²SCAN+rVV10": 7.19, "HSE06-D3(BJ)": 7.95}}, {"state": "the adsorbed complex", "is": "a minimum off the path, the lowest that was found with the gas whole, which may lie at another site", "energy_eV": -0.83, "lengths_Å": {"O132–H133": 0.98, "O132–H103": 1.64, "H133–O105": 1.75}, "stiff_vibrations_per_cm": [1673, 2193, 3451, 3633, 3708], "bonded_neighbours_Å": {"H103": "O100 1.00", "O105": "H109 1.00, Si82 1.62", "O132": "H134 0.97, H133 0.98", "H133": "O132 0.98"}, "bader_charges_e": {"H103": 0.68, "O105": -1.49, "O132": -1.33, "H133": 0.68, "sum over the atoms from the gas": 0.01}, "gap_eV": {"r²SCAN+rVV10": 5.39, "HSE06-D3(BJ)": 6.18}, "dipole_e_Å": 0.47}, {"state": "the path's start", "is": "a minimum", "energy_eV": -0.23, "lengths_Å": {"Si112–O132": 3.1, "H133–O97": 3.75, "H108–H113": 1.92, "O132–H133": 0.97, "O97–H108": 0.96, "Si112–H113": 1.48}}, {"state": "the saddle", "is": "a saddle", "energy_eV": 0.9, "lengths_Å": {"Si112–O132": 1.8, "H133–O97": 1.32, "H108–H113": 0.97, "O132–H133": 1.1, "O97–H108": 1.21, "Si112–H113": 1.7}, "angles_deg": {"H133–O132–Si112": 116, "H113–Si112–O132": 82, "O132–H133–O97": 154, "H108–O97–H133": 78, "O97–H108–H113": 165, "Si112–H113–H108": 123}, "imaginary_wavenumber_per_cm": 849, "stiff_vibrations_per_cm": [1410, 1744, 1835, 2114, 3751], "bonded_neighbours_Å": {"O97": "H108 1.21, Si73 1.61", "H108": "H113 0.97, O97 1.21", "Si112": "O104 1.63, O132 1.80, H113 1.70, N124 1.74, N115 1.76", "H113": "H108 0.97, Si112 1.70", "O132": "H134 0.97, H133 1.10, Si112 1.80", "H133": "O132 1.10"}, "bader_charges_e": {"O97": -1.44, "H108": 0.45, "Si112": 3.12, "H113": -0.53, "O132": -1.45, "H133": 0.69}, "gap_eV": {"r²SCAN+rVV10": 3.96, "HSE06-D3(BJ)": 4.76}, "dipole_e_Å": 0.43}, {"state": "the path's end", "is": "a minimum", "energy_eV": -0.75, "lengths_Å": {"Si112–O132": 1.66, "H133–O97": 0.97, "H108–H113": 0.74, "O132–H133": 1.86, "O97–H108": 2.66, "Si112–H113": 2.63}, "stiff_vibrations_per_cm": [3580, 3781, 4413], "bonded_neighbours_Å": {"O97": "H133 0.97, Si73 1.62", "H108": "H113 0.74", "Si112": "O104 1.61, O132 1.66, N124 1.69, N115 1.73", "H113": "H108 0.74", "O132": "H134 0.97, Si112 1.66", "H133": "O97 0.97"}, "bader_charges_e": {"O97": -1.5, "H108": 0.02, "Si112": 3.16, "H113": -0.02, "O132": -1.49, "H133": 0.68}, "gap_eV": {"r²SCAN+rVV10": 4.56, "HSE06-D3(BJ)": 5.34}, "dipole_e_Å": 0.51}, {"state": "the surface after the step", "is": "a minimum", "lengths_Å": {"Si112–O132": 1.65, "H133–O97": 0.98, "O132–H133": 1.67}, "stiff_vibrations_per_cm": [3398, 3739], "bonded_neighbours_Å": {"O97": "H133 0.98, Si73 1.60", "Si112": "O104 1.61, O132 1.65, N124 1.69, N115 1.73", "O132": "H134 0.97, Si112 1.65", "H133": "O97 0.98"}, "bader_charges_e": {"O97": -1.55, "Si112": 3.16, "O132": -1.49, "H133": 0.73}, "gap_eV": {"r²SCAN+rVV10": 4.39, "HSE06-D3(BJ)": 5.2}, "band_edges_from_the_vacuum_eV": {"r²SCAN+rVV10": {"highest_filled": -5.38, "lowest_empty": -1.0}, "HSE06-D3(BJ)": {"highest_filled": -6.09, "lowest_empty": -0.9}}, "dipole_e_Å": 0.49}, {"state": "the leaving gas", "is": "a molecule of H₂", "lengths_Å": {"H108–H113": 0.74}, "stiff_vibrations_per_cm": [4383], "bonded_neighbours_Å": {"H108": "H113 0.74", "H113": "H108 0.74"}, "bader_charges_e": {"H108": 0.03, "H113": -0.03}, "homo_lumo_gap_eV": {"r²SCAN+rVV10": 10.86, "HSE06-D3(BJ)": 11.46}}]}, "structures": {"about": "Positions in Å of the reacting groups and the atoms that hold them, with the vacuum along +z. The slab is periodic in its plane, so two bonded atoms may be printed a cell apart. The minima and saddles are r²SCAN+rVV10's.", "the path's start": "Si73 4.95 7.40 12.42; O97 5.22 7.88 13.95; O104 4.80 11.68 14.24; H108 5.06 8.78 14.25; Si112 4.49 11.19 15.76; H113 4.99 9.80 15.88; N115 2.76 11.00 15.99; N124 5.06 12.35 16.85; O132 7.57 10.95 15.49; H133 7.95 10.09 15.27; H134 7.78 11.50 14.73", "the saddle": "Si73 4.90 7.36 12.35; O97 4.86 7.90 13.86; O104 4.96 11.82 14.33; H108 4.25 8.95 13.97; Si112 4.61 10.73 15.48; H113 3.94 9.83 14.21; N115 2.96 10.56 16.05; N124 5.43 11.51 16.80; O132 5.69 9.28 15.58; H133 5.55 8.52 14.80; H134 6.61 9.47 15.80", "the path's end": "Si73 5.00 7.42 12.44; O97 5.51 7.66 13.96; O104 4.96 11.91 14.28; H108 3.53 9.42 13.77; Si112 4.79 11.28 15.76; H113 4.10 9.88 13.64; N115 3.12 10.96 16.08; N124 5.49 12.37 16.85; O132 5.50 9.78 15.78; H133 5.29 8.44 14.50; H134 6.46 9.79 15.77"}, "notes_on_the_results": {"doubts": ["The path's start lies 0.60 eV above the adsorbed complex. No path up to it was converged, so a higher saddle may lie there. Or a much easier way may start from that complex.", "The products apart lie below the path's end, so the surface or the molecule has rearranged, and the desorption energy is no plain binding energy."]}, "run_times": ["search for the lowest product with the learned potential PET-MAD and D3(BJ), 2 runs (134 to 141 atoms): 758 to 885 s each on 16 vCPUs (AMD EPYC, Intel Xeon).", "first guesses at the step's saddles with the learned potential PET-MAD and D3(BJ), 2 runs (134 to 141 atoms): 659 to 706 s each on 16 vCPUs (AMD EPYC).", "relaxations with a learned potential, and not DFT, 3 runs (131 to 134 atoms): 39 to 64 s each on one shared H100.", "checks of the proposed structures with the learned potential PET-MAD and D3(BJ), 3 runs (134 to 141 atoms): 37 to 244 s each on 8 vCPUs (AMD EPYC, Intel Xeon).", "search for the step's paths with the learned potential PET-MAD and D3(BJ) (134 atoms): 4,771 s on 16 vCPUs (AMD EPYC).", "searches for saddles and their ends with a learned potential, and not DFT, 3 runs (134 atoms): 29 to 154 s each on one shared H100.", "single points of a molecule or a capped cluster in HSE06-D3(BJ), ωB97M-V, r²SCAN+rVV10, in a triple-zeta basis, in PySCF, 7 runs (2 to 19 atoms): 5 to 125 s each on 8 vCPUs (AMD EPYC, Intel Xeon).", "CCSD(T) of a molecule or a capped cluster in a triple-zeta basis, with MP2 in a quadruple-zeta one, in PySCF, 3 runs (2 to 16 atoms): 4 to 194 s each on 8 vCPUs (AMD EPYC, Intel Xeon).", "CCSD(T) of a molecule or a capped cluster in a triple-zeta basis, with MP2 in a quadruple-zeta one, in PySCF, 4 runs (17 to 19 atoms): 226 to 347 s each on 16 vCPUs (AMD EPYC, Intel Xeon)."]}